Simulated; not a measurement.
{"formula": "C7H6FNS", "space_group": "P-1", "property": "spin–orbit splittings at the band edges", "method": {"name": "r²SCAN with spin–orbit coupling", "program": "dft", "known_error": "In our tests on 11 semiconductors with no atom heavier than tellurium, r²SCAN's split-off energies were typically 5% under the measured ones (in Carrier and Wei, arXiv:cond-mat/0403409), while its gaps are usually too narrow, and its spin splittings have had only one test against measurement (Sakano et al., arXiv:1205.3005)."}, "notes": ["The bands, and so the gap, were made self-consistent with spin–orbit coupling, with no atom moved.", "The crystal has an inversion, which with time reversal keeps every level twofold, so no band's spins are split.", "Coordinates of k are in the reciprocal axes of the conventional cell.", "The remaining notes are on the crystal's structure and ground state.", "In a crystal of molecules, the gap in r²SCAN+rVV10 was typically 35 to 45% narrower than by G₀W₀ in our tests."], "structure": {"cell": {"a": 3.832, "b": 10.817, "c": 15.825, "alpha": 94.52, "beta": 96.68, "gamma": 89.35}, "sites": [["C", "2i", 0.0159, 0.1865, 0.2841], ["C", "2i", 0.0388, 0.9502, 0.8457], ["C", "2i", 0.0537, 0.7841, 0.6265], ["C", "2i", 0.093, 0.926, 0.7608], ["C", "2i", 0.1291, 0.1385, 0.1154], ["C", "2i", 0.1836, 0.2733, 0.2419], ["C", "2i", 0.2428, 0.2502, 0.1575], ["C", "2i", 0.2487, 0.452, 0.8493], ["C", "2i", 0.3127, 0.425, 0.7653], ["C", "2i", 0.3531, 0.3672, 0.9083], ["C", "2i", 0.4237, 0.7697, 0.1974], ["C", "2i", 0.4495, 0.7172, 0.3481], ["C", "2i", 0.4756, 0.3134, 0.7408], ["C", "2i", 0.4802, 0.7431, 0.113], ["H", "2i", 0.1257, 0.9671, 0.6074], ["H", "2i", 0.1278, 0.0355, 0.8817], ["H", "2i", 0.1143, 0.5361, 0.8691], ["H", "2i", 0.193, 0.8616, 0.522], ["H", "2i", 0.2324, 0.9944, 0.731], ["H", "2i", 0.2234, 0.4901, 0.7183], ["H", "2i", 0.2727, 0.3592, 0.2771], ["H", "2i", 0.2945, 0.855, 0.2168], ["H", "2i", 0.38, 0.3156, 0.125], ["H", "2i", 0.3594, 0.6401, 0.4568], ["H", "2i", 0.3968, 0.8057, 0.0644], ["H", "2i", 0.4336, 0.5339, 0.3733], ["N", "2i", 0.1266, 0.8777, 0.5827], ["N", "2i", 0.4198, 0.6238, 0.3958], ["S", "2i", 0.0499, 0.637, 0.5826], ["S", "2i", 0.403, 0.865, 0.387], ["F", "2i", 0.1886, 0.1147, 0.0333], ["F", "2i", 0.2859, 0.3925, 0.9895]], "relaxed_in": "r²SCAN+rVV10", "starting_structure": "a measured one from the Crystallography Open Database"}, "values": {"r²SCAN_gap_without_the_coupling_eV": 2.21, "r²SCAN_gap_with_the_coupling_eV": 2.21, "valence_top_at": "zone-boundary point k = (0, 0, 0.5)", "conduction_bottom_at": "near k = (0.46, 0.25, −0.33)", "valence_spin_splitting_meV": 0, "valence_spin_splitting_coefficient_α_eV_Å": 0, "conduction_spin_splitting_meV": 0, "conduction_spin_splitting_coefficient_α_eV_Å": 0}, "ground_state": {"method": "r²SCAN+rVV10", "program": "dft", "energy_above_hull_meV_per_atom": 233, "magnetic_order": "none"}, "notes_on_the_results": {"notes": ["Without the coupling, neither edge is a threefold level that lies clear of the other bands, so no split-off energy is given.", "The remaining notes are on the crystal's structure and ground state.", "Its volume ends 8% smaller than in the measured structure from which it began. The calculation leaves out thermal and zero-point expansion."]}, "run_times": {"this_property": ["r²SCAN single point, 2 runs (64 atoms): 12 s (20 k-points) and 43 s (64 k-points) on 16 vCPUs (Intel Xeon).", "r²SCAN single point with band energies, 2 runs (64 atoms, 20 k-points): 28 s (bands at 44 k-points) and 47 s (bands at 71 k-points) on 16 vCPUs (Intel Xeon).", "r²SCAN+SOC single point with band energies (64 atoms, 20 k-points, with a search for the band edges over many further k-points): 51 s on 16 vCPUs (Intel Xeon).", "Together these used 48 vCPU-minutes."]}}